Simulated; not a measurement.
{"formula": "PrCuSe2", "space_group": "P2_1/c", "property": "band gap", "method": {"name": "HSE06, without phonons or spin–orbit coupling", "program": "our DFT code", "known_error": "In our tests on 80 compounds of Cu or Ag, HSE06 missed the measured gap by 0.35 eV on average, and was usually too narrow."}, "notes": ["Real 4f levels can lie within the gap, and absorb light below it.", "The remaining notes are on the crystal's structure and ground state.", "Pr is calculated as trivalent, with its 4f electrons held in the core, so their moment and levels are left out. Its PAW file is pslibrary's, regenerated with an added f projector that was set by agreement with VASP."], "structure": {"cell": {"a": 6.788, "b": 7.527, "c": 7.216, "beta": 96.86}, "sites": [["Pr", "4e", 0.1921, 0.048, 0.3], ["Cu", "4e", 0.4309, 0.6572, 0.4513], ["Se", "4e", 0.086, 0.7237, 0.4979], ["Se", "4e", 0.4065, 0.1135, 0.7229]], "relaxed_in": "r²SCAN", "starting_structure": "a measured one from the Crystallography Open Database"}, "values": {"band_gap_eV": 1.6, "gap_type": "direct", "valence_top_at": "Γ", "conduction_bottom_at": "Γ", "least_direct_gap_eV": 1.6}, "ground_state": {"method": "r²SCAN", "program": "our DFT code", "energy_above_hull_meV_per_atom": 0, "band_gap_eV": 1.05, "magnetic_order_without_4f_moments": "none"}, "run_times": {"this_property": ["Our DFT code, HSE06 single point with band energies (16 atoms, 48 k-points, bands at 1 k-point): 2.4 min on 32 vCPUs (AMD EPYC)."]}}